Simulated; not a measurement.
{"material": "amorphous SiO₂/largely crystalline HfO₂ with an oxide layer of 75% P and 25% Zr", "family": "dipole layers between amorphous silica and largely crystalline hafnia", "design": {"dopant": "Zr", "codopant": "P", "share": 75}, "added_cations_1e14_per_cm2": {"P": 5.44, "Zr": 1.81}, "method": "Learned potentials made this structure. NEP89 quenched the two films, and PET-MAD relaxed them, and then, with every mass set to 25 u, melted the middle of the stack at 5000 K, held it at 3200 K for 4.5 ps, cooled it to 1400 K in 9 ps and then to 100 K, and relaxed it. r²SCAN at 500 eV (PAW, Γ point, dipole correction) then relaxed it for up to 12 steps, towards 0.12 eV/Å. Atoms tagged 0 stayed where the potentials put them, and those tagged 2 moved as one body. The undoped stacks' and crystalline oxides' values were calculated beforehand in the DFT code, with the same PAW files. A threshold shift is the vacuum step of a blank, which is the same stack with a layer of HfO₂, less this stack's. In trials with P alone, no chain of bonds joined the silica to the hafnia in 3 of 16 cells. The shift of such a cell is that of two separate faces with the oxide between them, and not of a bonded gate stack.", "check_against_measurements": "This method missed its check: for six elements, differences between mean shifts were 0.32 V off, where 0.25 was allowed and predicting no change gives 0.44. That supports a large change's direction, and not its size. The other quantities are unchecked. No measured shift was compared for P. No measured shift was compared for Zr.", "limits": "There is no silicon channel, gate metal or fixed charge, and the layer was put at the interface by hand. The potentials have no explicit long-range electrostatics. PET-MAD's energies favour large dipoles more than r²SCAN's do, so it probably exaggerates differences between layers. The slab's free faces can set its gap. The melt's height is fixed by an assumed volume for each oxide, which the added thickness mostly repeats.", "note": "This is one small glass. Its step scatters from glass to glass by 0.6 to 1.2 V, depending on the layer, so only the mean of many is a prediction. A state's shares are as the DFT code divides it among the atoms, and another division would give other shares.", "zero_of_the_shifts": "The blank only adds HfO₂ to HfO₂, which should shift nothing, yet its vacuum step lies 0.26 ± 0.05 V from that of the stack with no layer, for an unknown cause. So the zero of these shifts is unsure by about that much, and those from the blank were mostly more negative than the measured ones.", "threshold_shift_of_all_cells_V": {"mean": -0.471, "standard_error": 0.108, "cells": 128, "mean_from_the_stack_with_no_layer": -0.206}, "r2SCAN": {"vacuum_step_hafnia_less_silica_eV": -2.464, "slab_gap_eV": 4.108, "highest_filled_state_shares": {"Si": 0.0, "O": 0.95, "Hf": 0.04, "P": 0.0, "Zr": 0.0}, "lowest_empty_state_shares": {"Si": 0.0, "O": 0.38, "Hf": 0.61, "P": 0.0, "Zr": 0.0}, "threshold_shift_V": 0.77, "largest_force_left_eV_per_angstrom": 0.091, "dopants": {"P": {"effective_coordination_number": 3.79, "oxygen_bond_angstrom": 1.535, "share_of_its_oxygens_on_Si": 0.1, "share_of_its_oxygens_on_Hf": 0.52}, "Zr": {"effective_coordination_number": 4.41, "oxygen_bond_angstrom": 2.047, "share_of_its_oxygens_on_Si": 0.0, "share_of_its_oxygens_on_Hf": 0.73}}, "Si_O_Si_bridges": 45, "oxygens_on_one_Si": 6, "O_O_bonds": 0}, "structure_from_the_learned_potentials": {"cell_angstrom": [10.5, 10.5, 30.0], "elements": "Si O O O O O Si O O O O O Si Si O Si O O O Si O O O Si O Si Si Si O O Si Si O Si Si Si O O O Si Si O Si O O Si O O O O O Si O Si O O O O Si O Si O Si O O O O O O O O O O O O O O O Hf Hf O O O O O Hf Hf Hf Hf O O O O O O O Hf O Hf Hf O Hf O Hf Hf O O O O O Hf O O O O O O Hf O O O Hf O O Hf Hf O Hf O O Hf O Hf Hf O Hf O O O O O O Hf Hf P P P O O Zr O Zr O P O O O P O O O O O O O O P O O O O", "tags": "110111110011111110000100100001110110001000001000001010101010001011100111111222121221212111212211212222212221112112122112121111122212212211122211111111111111111111111111111", "positions_angstrom": [[9.869, 2.708, 11.407], [2.214, 2.828, 14.416], [5.498, 1.942, 7.682], [5.629, 7.95, 11.689], [8.485, 2.039, 11.982], [3.653, 7.867, 9.817], [2.527, 6.844, 9.292], [4.145, 7.955, 18.413], [8.62, 5.064, 6.583], [3.021, 6.167, 7.889], [3.149, 1.435, 12.324], [7.108, 3.65, 10.492], [4.924, 8.646, 10.419], [6.986, 2.662, 11.777], [4.787, 5.521, 11.272], [6.27, 4.659, 14.149], [7.467, 6.031, 11.484], [2.45, 4.68, 5.68], [6.457, 4.384, 7.912], [3.416, 8.642, 6.144], [3.221, 0.674, 7.322], [8.322, 5.692, 9.108], [1.993, 8.897, 6.94], [6.089, 3.212, 6.86], [4.819, 4.194, 14.826], [8.752, 9.887, 7.205], [2.376, 6.126, 6.374], [6.188, 8.374, 7.695], [5.011, 3.895, 5.857], [3.81, 1.747, 9.801], [3.224, 5.457, 11.742], [4.289, 1.112, 11.214], [9.232, 0.253, 5.905], [8.141, 4.922, 10.512], [1.699, 3.887, 15.533], [0.744, 7.982, 7.466], [3.233, 3.182, 7.675], [9.786, 8.64, 7.377], [1.113, 7.582, 8.993], [7.53, 5.58, 7.699], [8.826, 3.444, 6.484], [0.48, 1.343, 7.523], [0.002, 1.269, 5.963], [3.533, 9.895, 5.113], [2.29, 5.769, 10.462], [3.462, 3.5, 6.076], [7.404, 2.807, 6.012], [4.726, 8.61, 7.077], [8.807, 0.345, 8.524], [3.287, 2.171, 5.169], [5.894, 6.108, 13.532], [3.953, 1.818, 8.224], [10.083, 8.851, 11.375], [2.821, 0.724, 5.716], [2.88, 3.958, 12.157], [9.991, 2.781, 5.556], [5.785, 1.611, 11.587], [9.069, 2.975, 8.026], [5.971, 6.412, 11.96], [6.768, 6.92, 7.277], [9.789, 1.638, 8.583], [0.836, 6.633, 6.536], [2.197, 2.665, 12.81], [7.237, 9.408, 7.031], [4.38, 10.04, 10.969], [10.315, 1.926, 10.06], [0.633, 2.542, 12.393], [3.229, 7.18, 5.463], [1.272, 0.677, 5.202], [9.535, 4.29, 11.092], [6.628, 3.537, 13.08], [6.07, 8.689, 9.271], [3.764, 0.164, 19.409], [3.825, 5.214, 21.258], [9.571, 3.264, 18.63], [10.121, 5.362, 24.837], [2.064, 5.368, 24.877], [7.632, 3.62, 23.069], [1.949, 7.116, 14.512], [0.916, 0.112, 24.457], [4.351, 3.436, 19.402], [10.158, 3.612, 22.88], [2.065, 8.861, 24.877], [8.622, 10.492, 19.082], [4.865, 5.374, 24.818], [9.918, 10.396, 20.811], [3.496, 8.866, 23.342], [9.941, 3.68, 20.702], [6.952, 6.274, 16.684], [8.711, 8.854, 21.29], [4.867, 1.873, 24.82], [6.17, 8.533, 20.482], [10.158, 7.114, 22.881], [4.907, 7.118, 22.86], [1.306, 5.336, 14.945], [1.064, 2.676, 19.773], [8.749, 5.37, 23.365], [6.068, 1.748, 21.063], [8.748, 1.87, 23.364], [0.916, 7.114, 24.459], [7.634, 7.122, 23.069], [6.157, 0.122, 24.452], [4.866, 8.871, 24.816], [0.612, 1.851, 17.821], [0.917, 3.613, 24.459], [2.378, 0.114, 23.059], [4.906, 3.617, 22.864], [3.186, 7.587, 15.985], [9.921, 7.584, 19.398], [6.222, 5.854, 20.44], [6.158, 3.621, 24.452], [0.56, 3.28, 16.44], [2.408, 7.151, 20.095], [7.306, 5.371, 24.881], [9.285, 1.816, 21.257], [2.38, 3.617, 23.062], [10.121, 8.87, 24.836], [2.308, 9.187, 19.603], [1.05, 4.941, 20.886], [2.068, 1.863, 24.876], [0.672, 0.066, 19.237], [6.158, 7.121, 24.449], [9.016, 5.57, 21.12], [2.492, 1.577, 17.42], [7.814, 7.234, 20.179], [0.541, 6.956, 20.902], [1.532, 8.666, 17.846], [3.497, 1.866, 23.345], [7.308, 1.873, 24.887], [7.63, 0.123, 23.07], [2.676, 3.564, 20.524], [7.306, 8.873, 24.882], [3.496, 5.369, 23.344], [5.302, 10.451, 20.744], [2.377, 7.117, 23.057], [8.748, 8.872, 23.363], [3.792, 8.94, 21.234], [0.971, 9.01, 21.158], [9.989, 7.125, 13.48], [4.905, 0.12, 22.863], [10.126, 1.863, 24.833], [10.156, 0.11, 22.878], [4.537, 7.09, 20.565], [5.683, 3.684, 20.816], [10.401, 8.628, 12.766], [4.548, 4.076, 16.353], [7.553, 0.396, 18.045], [2.943, 6.485, 12.967], [6.155, 0.371, 18.696], [10.195, 9.142, 17.685], [5.061, 2.696, 16.758], [4.278, 1.01, 17.634], [10.425, 7.942, 15.796], [8.051, 3.359, 18.433], [4.199, 9.76, 16.65], [1.307, 8.761, 13.346], [3.368, 1.971, 21.357], [9.321, 7.916, 14.73], [7.709, 10.106, 16.814], [7.69, 1.999, 17.717], [7.673, 4.552, 17.665], [7.668, 7.247, 18.244], [3.02, 4.187, 16.524], [7.366, 4.901, 15.245], [9.351, 9.27, 13.873], [5.182, 5.228, 17.091], [4.281, 8.234, 16.894], [10.332, 0.371, 16.808], [8.007, 7.487, 15.23], [7.57, 3.466, 19.881], [5.602, 7.739, 16.353]]}, "structure_after_r2SCAN": {"cell_angstrom": [10.5, 10.5, 30.0], "elements": "Si O O O O O Si O O O O O Si Si O Si O O O Si O O O Si O Si Si Si O O Si Si O Si Si Si O O O Si Si O Si O O Si O O O O O Si O Si O O O O Si O Si O Si O O O O O O O O O O O O O O O Hf Hf O O O O O Hf Hf Hf Hf O O O O O O O Hf O Hf Hf O Hf O Hf Hf O O O O O Hf O O O O O O Hf O O O Hf O O Hf Hf O Hf O O Hf O Hf Hf O Hf O O O O O O Hf Hf P P P O O Zr O Zr O P O O O P O O O O O O O O P O O O O", "tags": "110111110011111110000100100001110110001000001000001010101010001011100111111222121221212111212211212222212221112112122112121111122212212211122211111111111111111111111111111", "positions_angstrom": [[9.877, 2.612, 11.421], [2.287, 2.594, 14.454], [5.498, 1.942, 7.682], [5.607, 7.788, 11.745], [8.492, 1.893, 11.923], [3.681, 7.789, 9.835], [2.522, 6.805, 9.318], [4.57, 7.414, 18.763], [8.62, 5.064, 6.583], [3.021, 6.167, 7.889], [3.144, 1.325, 12.305], [7.128, 3.536, 10.435], [4.958, 8.531, 10.459], [7.006, 2.54, 11.714], [4.744, 5.367, 11.4], [6.385, 4.43, 14.193], [7.425, 5.881, 11.524], [2.45, 4.68, 5.68], [6.457, 4.384, 7.912], [3.416, 8.642, 6.144], [3.221, 0.674, 7.322], [8.306, 5.651, 9.132], [1.993, 8.897, 6.94], [6.089, 3.212, 6.86], [5.052, 3.796, 14.976], [8.752, 9.887, 7.205], [2.376, 6.126, 6.374], [6.188, 8.374, 7.695], [5.011, 3.895, 5.857], [3.814, 1.66, 9.795], [3.17, 5.35, 11.831], [4.289, 1.007, 11.198], [9.232, 0.253, 5.905], [8.133, 4.829, 10.512], [1.994, 3.469, 15.783], [0.744, 7.982, 7.466], [3.233, 3.182, 7.675], [9.786, 8.64, 7.377], [1.121, 7.566, 8.997], [7.53, 5.58, 7.699], [8.826, 3.444, 6.484], [0.48, 1.343, 7.523], [0.002, 1.269, 5.963], [3.533, 9.895, 5.113], [2.286, 5.77, 10.538], [3.462, 3.5, 6.076], [7.404, 2.807, 6.012], [4.726, 8.61, 7.077], [8.807, 0.345, 8.524], [3.287, 2.171, 5.169], [5.939, 5.894, 13.644], [3.953, 1.818, 8.224], [10.602, 8.941, 11.996], [2.821, 0.724, 5.716], [2.758, 3.85, 12.179], [9.991, 2.781, 5.556], [5.782, 1.52, 11.554], [9.069, 2.975, 8.026], [5.947, 6.246, 12.059], [6.768, 6.92, 7.277], [9.789, 1.638, 8.583], [0.836, 6.633, 6.536], [2.176, 2.519, 12.841], [7.237, 9.408, 7.031], [4.426, 9.932, 11.005], [10.356, 1.902, 10.051], [0.598, 2.401, 12.462], [3.229, 7.18, 5.463], [1.272, 0.677, 5.202], [9.519, 4.197, 11.13], [6.687, 3.411, 13.021], [6.091, 8.607, 9.296], [4.27, -0.45, 19.812], [4.298, 4.46, 21.554], [9.945, 2.596, 18.963], [10.6, 4.669, 25.187], [2.543, 4.674, 25.226], [8.111, 2.926, 23.418], [2.283, 6.789, 14.92], [1.395, -0.581, 24.807], [4.792, 2.598, 19.624], [10.637, 2.918, 23.23], [2.544, 8.168, 25.226], [9.13, 9.857, 19.493], [5.344, 4.68, 25.168], [10.423, 9.716, 21.173], [3.975, 8.173, 23.692], [10.395, 3.003, 21.034], [7.354, 5.62, 16.948], [9.204, 8.17, 21.646], [5.346, 1.18, 25.17], [6.653, 7.802, 20.812], [10.637, 6.42, 23.23], [5.386, 6.425, 23.209], [1.664, 5.006, 15.428], [1.473, 2.029, 20.085], [9.228, 4.676, 23.714], [6.531, 1.049, 21.414], [9.227, 1.176, 23.714], [1.395, 6.421, 24.808], [8.113, 6.428, 23.418], [6.636, -0.572, 24.802], [5.344, 8.178, 25.166], [1.06, 1.274, 18.109], [1.396, 2.92, 24.809], [2.857, -0.58, 23.408], [5.385, 2.924, 23.213], [3.698, 7.194, 16.274], [10.379, 6.916, 19.763], [6.663, 5.138, 20.852], [6.637, 2.927, 24.801], [0.975, 2.719, 16.75], [2.91, 6.467, 20.443], [7.784, 4.678, 25.231], [9.737, 1.152, 21.603], [2.859, 2.924, 23.411], [10.6, 8.177, 25.186], [2.83, 8.543, 19.915], [1.504, 4.263, 21.236], [2.546, 1.17, 25.226], [1.186, -0.573, 19.609], [6.637, 6.428, 24.798], [9.432, 4.837, 21.474], [2.961, 1.004, 17.828], [8.286, 6.491, 20.551], [1.052, 6.307, 21.237], [1.993, 7.982, 18.214], [3.976, 1.173, 23.694], [7.787, 1.18, 25.236], [8.109, -0.57, 23.42], [3.115, 2.886, 20.793], [7.784, 8.179, 25.232], [3.975, 4.675, 23.694], [5.804, 9.731, 21.089], [2.856, 6.423, 23.407], [9.227, 8.179, 23.712], [4.289, 8.254, 21.589], [1.481, 8.322, 21.502], [10.506, 6.902, 13.836], [5.384, -0.574, 23.213], [10.604, 1.17, 25.182], [10.635, -0.583, 23.227], [5.013, 6.398, 20.927], [6.09, 2.954, 21.112], [10.868, 8.54, 13.354], [4.901, 3.517, 16.497], [8.07, -0.346, 18.412], [2.949, 6.269, 13.163], [6.674, -0.328, 19.042], [10.671, 8.538, 18.092], [5.436, 2.128, 16.836], [4.775, 0.607, 18.102], [10.833, 7.417, 16.21], [8.451, 2.643, 18.573], [4.752, 9.304, 17.113], [1.717, 8.648, 14.045], [3.822, 1.362, 21.699], [9.734, 7.486, 15.136], [8.327, 9.21, 17.302], [8.203, 1.202, 17.925], [8.146, 3.693, 17.583], [8.11, 6.293, 18.646], [3.381, 3.567, 16.727], [7.532, 4.544, 15.261], [9.701, 8.931, 14.469], [5.562, 4.611, 17.317], [4.772, 7.766, 17.256], [10.83, -0.247, 17.166], [8.459, 6.911, 15.572], [7.782, 2.805, 19.928], [6.097, 7.195, 16.791]]}, "run_times": ["melt and quench of 2 cells with the learned potential PET-MAD, 64 runs (171 atoms): 2,041 to 5,690 s each on 4 vCPUs (AMD EPYC, Intel Xeon).", "r²SCAN relaxation, 128 runs (171 atoms): 149 to 889 s each on 16 vCPUs (AMD EPYC, Intel Xeon).", "HSE06 single point, 4 runs (171 atoms): 454 to 640 s each on 16 vCPUs (AMD EPYC, Intel Xeon)."]}